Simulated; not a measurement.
{"fragment": "CCCC(C)O", "formula": "C5O", "face": "η₂-CuAl(001)", "about": "Part of a network of reactions for the thermal atomic layer deposition of CuAl on itself. The slab was cut from the crystal at rev-vdW-DF2's lattice (a = 12.064, b = 4.085, c = 6.914 Å), and is 11.3 Å thick, with its lowest 70% of atoms held and Al and Cu outermost. That cell is monoclinic, with β = 124.9°. In rev-vdW-DF2 it had the lowest surface energy of 43 endings of 6 low-index faces that aren't polar, each in its smallest cell, at chemical potentials midway between those of the film's equilibria with its two neighbouring solids. In rev-vdW-DF2's tests of this slab with Cl, CO and an adatom, a finer k-mesh than the energies' moved an energy of adsorption by up to 0.02 eV (1.6%), a wider cell (where the site was the same) by 0.01 eV (1.1%), and more held layers by 0.05 eV (3.6%), where the percentages are of those energies' mean size. The film is taken to be this form of the crystal, though it may grow in another, or be amorphous.", "method": "Plane-wave PAW DFT. rev-vdW-DF2 made the structures and vibrations, from starts that learned potentials proposed, and r²SCAN+rVV10, optB88-vdW and RPBE are single points on those structures. optB88-vdW is close kin to rev-vdW-DF2, so their agreement shows little, and RPBE has no dispersion, so it binds large fragments too weakly. A star marks what is adsorbed. Each fragment is alone in its cell on a clean face, where a film that grows is crowded and rough. Energies are electronic, with no zero-point energy unless they say so. The slab is Al60Cu55, with its lowest 80 atoms held, in a cell of 1.23 nm² by 27.5 Å, with a dipole correction. Its k-mesh is 2×2 shifted for structures and 3×3 shifted for energies, which are extrapolated from a Gaussian smearing of 0.2 eV. Each energy had a search for lower electronic states. rev-vdW-DF2's also tested for a magnet, and the other methods have spin only where it found one. Free molecules and solids were relaxed in rev-vdW-DF2 too, in cells and meshes of their own, and each method has one cutoff for them and the slab. Atoms count as bonded within 1.22 times the sum of their covalent radii plus 0.1 Å, and hollows of different stacking aren't told apart. Wavenumbers are with the slab held still, so by the reduced mass the stretch of a bond to one of its atoms is too low, by up to about half where that atom is much the lighter.", "search": "The learned potential PET-MAD relaxed 112 starts, which were made by docking it at random sites. It then tried 96 changes to the lowest. Another learned potential relaxed 144 more starts. DFT relaxed 5 of the proposed structures.", "known_errors": ["Against 9 binding energies of H, O and small molecules on Ru, Rh and Ir, derived from measurements, the mean absolute error was 0.33 eV (29% of the mean size) in rev-vdW-DF2, 0.49 (43%) in r²SCAN+rVV10, 0.33 (29%) in optB88-vdW and 0.29 (25%) in RPBE. In rev-vdW-DF2, all of them were too strong. RPBE's error is mostly that of NH₃ and two alkanes, which it binds too weakly or not at all. In rev-vdW-DF2, 7 differences between them of over 0.2 eV (0.61 on average) were 25% off, and 100% had the right sign. So rev-vdW-DF2 missed our pass mark (0.2 eV and 25%, with differences under 50% off and 85% right in sign). Trends between faces are barely tested. No measured case had a halogen, a precursor or a large ligand, or was on Mo or a compound.", "No measured case had B, Si, P, a bare cluster or a C–C scission, and the error in an energy of formation grows with each atom.", "A random 75 early fragments were searched again, about three times as hard and from another seed. In rev-vdW-DF2 that found a state over 0.1 eV lower (3% of a mean formation energy) in 6 of them, by at most 0.8 eV. The larger ones among them had had about 50 to 65 starts on PET-MAD, where later ones have 112."], "first_starts_that_became_something_else_on_PET-MAD": {"cyclo[C(CC)C(O)C]*": 7, "CCCCCO*": 3, "cyclo[C(O)CCCC]*": 2, "CCCCC* + O*": 1, "others": 1}, "formation_energy_eV": {"reaction": "5 CH4(g) + H2O(g) → CCCC(C)O* + 11 H2(g)", "rev-vdW-DF2": 8.81, "r²SCAN+rVV10": 9.93, "optB88-vdW": 8.43, "RPBE": 10.53, "range": "2.10 eV, 22% of their mean size (1.50 eV without RPBE)", "signs": "agree"}, "in_rev-vdW-DF2": {"bonded": "C to 2 Al; C to 1 Al (×3); C to 1 Al and 2 Cu; O to 1 Al", "bonds_to_the_slab_Å": {"C1–Al(s)": [1.98, 2.13], "C2–Al(s)": [2.4], "C3–Al(s)": [2.06], "C4–Al(s)": [2.5], "C5–Cu(s)": [1.92, 2.15], "C5–Al(s)": [1.97], "O6–Al(s)": [1.82]}, "own_bonds_Å": {"C1–C2": 1.29, "C2–C3": 1.35, "C3–C4": 1.45, "C4–C5": 1.44, "C4–O6": 1.33}, "bader_charge_e": -3.65, "bader_charges_e": {"C1": -0.94, "C2": -0.44, "C3": -0.48, "C4": 0.61, "C5": -1.08, "O6": -1.32}, "work_function_eV": {"clean": 4.09, "with_it": 4.84}, "d_band_centre_of_the_bonded_atoms_when_clean_eV": -3.68, "largest_move_of_a_slab_atom_Å": 0.96, "poses_and_their_eV_above_it_on_the_structures_mesh": [["C to 2 Al; C to 1 Al (×3); C to 1 Al and 2 Cu; O to 1 Al", 0.0], ["C to 1 Al and 1 Cu; C to 1 Al; C to 2 Al; C to 2 Al and 2 Cu; O to 1 Al", 0.31], ["C to 2 Al and 2 Cu; C to 1 Al (×3); C to 1 Al and 2 Cu; O to 1 Al", 0.42]], "structure_Å": "C1 0.00 0.00 1.67; C2 1.03 -0.70 1.99; C3 2.18 -1.41 2.02; C4 3.37 -0.72 1.58; C5 3.19 0.43 0.75; O6 4.56 -1.29 1.71; Al(s) 1.38 1.18 0.54; Al(s) -1.36 -0.30 0.27; Al(s) 2.03 -2.54 0.31; Al(s) 5.45 -0.82 0.19; Cu(s) 3.25 -0.37 -1.25; Cu(s) 4.55 1.54 -0.06"}, "notes_on_the_results": {"doubts": ["It moves an atom of the slab by 0.96 Å, so it doesn't simply lie on the face as that was cut."]}, "run_times": ["a search for a fragment's poses with the learned potential PET-MAD (121 atoms): 670 s on 16 vCPUs (AMD EPYC).", "relaxations with a learned potential, and not DFT (121 atoms): 24 s on one shared H100.", "rev-vdW-DF2 relaxation of a slab, 6 runs (115 to 121 atoms): 109 to 622 s each on 16 vCPUs (AMD EPYC, Intel Xeon).", "rev-vdW-DF2 single point on a slab, with a search for lower electronic states, 3 runs (115 to 121 atoms): 61 to 696 s each on 16 vCPUs (AMD EPYC, Intel Xeon).", "r²SCAN+rVV10 single point on a slab, with a search for lower electronic states, 2 runs (115 to 121 atoms): 171 to 488 s each on 16 vCPUs (AMD EPYC, Intel Xeon).", "optB88-vdW single point on a slab, with a search for lower electronic states, 2 runs (115 to 121 atoms): 190 to 266 s each on 16 vCPUs (Intel Xeon).", "RPBE single point on a slab, with a search for lower electronic states, 2 runs (115 to 121 atoms): 43 to 134 s each on 16 vCPUs (AMD EPYC, Intel Xeon).", "rev-vdW-DF2 force constants of an adsorbate by finite differences in the DFT code (121 atoms): 845 s on 16 vCPUs (AMD EPYC)."]}